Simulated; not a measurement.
{"formula": "Na3Sc3CrO8", "space_group": "R-3m", "property": "effective masses", "method": {"name": "r²SCAN+U without spin–orbit coupling or phonons, as the bare bands' conductivity masses, averaged over each edge's carriers at 300 K", "program": "The DFT code and BoltzTraP2 26.3.1"}, "notes": ["A carrier's mass is the harmonic mean over directions.", "The distance to the next band is the least at one k-point, among the states within 0.1 eV of the edge.", "The masses are averaged over magnetic domains.", "The moments are held in their order, which a real crystal may have lost at 300 K. Another order, even of nearly the same energy, can halve or double a heavy mass.", "Values are capped at 50 mₑ. A heavier mass is only rough, and the interpolation's noise can make it far too light.", "These masses can depend strongly on the U, and with the same U two codes differed by a quarter in one of our tests. Real carriers in such a crystal may hop as small polarons, which are left out.", "The remaining notes are on the crystal's structure and ground state.", "r²SCAN+U can choose the wrong magnetic order, or give one to a crystal that really has none."], "caution": "Some of these results are doubtful; see the notes after them.", "values": {"electron_mass_mₑ": 16, "electron_masses_by_direction_mₑ": {"in the ab plane": 13, "along c": 34}, "electron_density_of_states_mass_mₑ": 9.3, "effective_density_of_conduction_states_at_300_K_per_cm3": 7.1e+20, "distance_to_the_next_conduction_band_of_its_spin_eV": 1.4, "hole_mass_mₑ": 6.0, "hole_masses_by_direction_mₑ": {"in the ab plane": 4.0, "along c": "over 50"}, "hole_density_of_states_mass_mₑ": 9.5, "effective_density_of_valence_states_at_300_K_per_cm3": 7.4e+20, "distance_to_the_next_valence_band_of_its_spin_eV": 0.03}, "structure": {"cell": {"a": 6.185, "c": 16.249}, "sites": [["Na", "9d", 0.5, 0, 0.5], ["Sc", "9e", 0.5, 0, 0], ["Cr", "3a", 0, 0, 0], ["O", "6c", 0, 0, 0.2662], ["O", "18h", 0.1542, 0.8458, 0.0641]], "relaxed_in": "r²SCAN+U (U = 1 eV on Cr)", "starting_structure": "a calculated one from the Alexandria database"}, "ground_state": {"method": "r²SCAN+U", "program": "dft", "energy_above_hull_meV_per_atom": 66, "magnetic_order": "antiferromagnetic", "kind_of_order_is_decided_in_this_method": false}, "notes_on_the_results": {"notes": ["Holes: 4.01 mₑ in the ab plane and 490 along c, with a harmonic mean of 5.99. Their density-of-states mass, with all bands and valleys, is 9.52 mₑ. At the edge's own wavevector, the next band of its spin lies 0.20 eV lower. Among the states within 0.1 eV of the edge, that vertical distance falls to about 0.03 eV.", "The gap of these bands, 0.98 eV, is well under HSE06's, 2.70, but HSE06 can overstate the gaps of such compounds, so either may be the nearer.", "The magnetic cell is twice as large as the crystal's primitive cell. That folds the bands, so the next band can be the same one, brought from another wavevector.", "The remaining notes are on the crystal's structure and ground state.", "The magnetic order is undecided, since the lowest states are too close to rank with confidence.", "The gap depends on the order: in r²SCAN+U and on the same k-points, another state, with a net moment of 2.0 μB per formula unit, has a gap that is 0.20 eV narrower.", "In our tests on oxides of tetravalent or pentavalent Cr, so narrow a gap in r²SCAN with a U was typically a quarter of HSE06's. So it may be several times too narrow, though the only one that we could set against measurement was too wide."], "on_the_method": {"known_error": "We have no test on magnets or on bands as narrow as its electrons' and holes', whose masses depend strongly on the functional and the U, and whose real carriers often hop as small polarons."}}, "run_times": {"this_property": ["r²SCAN+U single point with band energies, 6 runs (30 atoms, 108 k-points, spin-polarised): from 37 s (bands at 1 k-point) to 2.9 min (bands at 320 k-points) on 16 vCPUs, summing to 7.2 min.", "BoltzTraP2, band interpolation and Boltzmann transport (30 atoms, 6 bands, 332 irreducible k-points): 7 s on 4 vCPUs (Intel Xeon).", "Together these used 1.9 vCPU-hours."]}}